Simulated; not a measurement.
{"formula": "LaScO3", "space_group": "Pnma", "property": "point defect", "of": {"defect": "Cl on O's site", "site": ["O", "4c", 0.4679, 0.25, 0.598]}, "method": {"name": "HSE06 supercell at one k-point, with the atoms held where r²SCAN left them after a search in PBEsol, and corrected for its size", "program": "VASP 6.6.1, with our DFT code for the band gap and the permittivities, and pydefect 0.10.1 for the correction", "known_error": "Twenty donors' levels were 0.13 eV from measured ones on average, but the eight deeper than 0.1 eV were 0.3 off and the worst 1.2."}, "notes": ["Charges from +1 to −1 were calculated, in a supercell of 80 atoms whose images lie 11.4 Å apart. There, at one mean-value k-point, away from Γ, VASP relaxed nine defect structures with PBEsol, and then, with r²SCAN, the best at each charge that the defect held. A relaxation stops, often at its first step in the second functional, once it is predicted to gain under 4 meV more in the first or 8 meV in the second, and that gain is counted. One that runs out of steps may have up to 50 meV left. The size correction (after Kumagai and Oba) uses a static permittivity of 29 to 31 by axis. Of two sites it is on the one that is lowest at a charge of +1, by 0.03 eV in PBEsol. Its other charges were started only there, and on another site its levels may differ.", "Only the nearest neighbours are listed, so longer bonds may be left out.", "The remaining notes are on the crystal's structure and ground state.", "The gap in r²SCAN is typically 20 to 30% too narrow, by our tests."], "caution": "Some of these results are doubtful; see the notes after them.", "values": {"host_band_gap_eV": 5.85, "stable_charges": [1, 0], "further_charges_may_be_stable": true, "transition_levels": [{"charges": "+1/0", "above_valence_band_eV": null, "below_conduction_band_eV": null}]}, "structure": {"cell": {"a": 5.796, "b": 8.097, "c": 5.678}, "sites": [["La", "4c", 0.0438, 0.25, 0.4891], ["Sc", "4a", 0, 0, 0], ["O", "4c", 0.4679, 0.25, 0.598], ["O", "8d", 0.2042, 0.5522, 0.7043]], "relaxed_in": "r²SCAN", "starting_structure": "a measured one from the Crystallography Open Database"}, "ground_state": {"method": "r²SCAN", "program": "our DFT code", "energy_above_hull_meV_per_atom": 0, "magnetic_order": "none"}, "notes_on_the_results": {"notes": ["VASP then ran HSE06 on two of the defect's structures and on the perfect cell, with the atoms held. Those are the states that were stable in r²SCAN or might become so, and the hybrid hasn't tested any other charge. The valence-band top is the perfect cell's highest level, moved by r²SCAN's step from its k-point to the true top, and the gap of 5.8 eV is HSE06's by our DFT code.", "A carrier is widely spread in the hybrid. In so small a cell its exchange with itself and the size correction then make its level too deep, so that isn't settled.", "As the Fermi level rises through the gap, the defect's charge goes from +1 to 0. (+1/0) isn't settled, and came out 5.69 eV above the valence-band top and 0.16 eV below the conduction-band bottom. No negative state was found to be stable in the gap.", "Counting from the valence-band top, the study from r²SCAN's energies, in the same gap, has (+1/0) not settled.", "At a charge of +1, it has 2 Sc at 2.42 Å and 3 La at 2.68 to 3.21 Å, where O had 2 Sc at 2.11 Å and 3 La at 2.39 to 3.39 Å. At a charge of 0, with one unpaired electron and 60% of the atoms' spin on four Sc and one La, it has 2 Sc at 2.43 Å and 3 La at 2.71 to 3.21 Å, where O had 2 Sc at 2.11 Å and 3 La at 2.39 to 3.39 Å, and lies 0.3 Å off the site.", "At a charge of 0 a carrier has a wide orbital, which in so small a cell gains up to 0.12 eV too much by exchange with itself, so it may be bound that much less. At a charge of 0 the structure wasn't relaxed in the hybrid, and may spread the electron too far in so polar a crystal, so its level may be deeper.", "Much of the conduction-band bottom lies on La, whose 4f levels r²SCAN misplaces, so the defect's levels are less sure than usual. At a charge of −1 the extra electrons spread widely from each of the search's usual starting structures that settled in PBEsol, whose conduction band lies too low. So four distorted starting structures were relaxed again at a k-point where that band lies 0.11 eV higher. None gave a settled structure with those electrons localised in the gap. A DX centre isn't ruled out.", "HSE06 often makes so wide a gap too narrow, by a few tenths of an eV or, in the widest, by over 2 eV, so levels may lie further from one edge or both than is given, and one just inside the true gap may be missed."]}, "run_times": {"this_property": ["Our DFT code, r²SCAN single point (20 atoms, 36 k-points): 10 s on 4 vCPUs (AMD EPYC).", "Our DFT code, HSE06 single point with band energies (20 atoms, 24 k-points, bands at 4 k-points): 71 s on 16 vCPUs (AMD EPYC).", "Our DFT code, r²SCAN single point with band energies (20 atoms, 90 k-points, bands at 4 k-points): 12 s on 4 vCPUs (AMD EPYC).", "Our DFT code, r²SCAN DFPT Γ-point phonons, permittivity and Born charges with their ground state (20 atoms, 36 k-points, further k-points of its own for the field's response): 31 s on 16 vCPUs (AMD EPYC).", "pydefect, finite-size charge corrections, 16 runs: 2 to 5 s each on 4 vCPUs, summing to 43 s.", "Its runs, timed or not, include those on the perfect crystal, and the semilocal search for the defect's structures."]}}